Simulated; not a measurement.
{"formula": "Y2Mo4O15", "space_group": "P2_1/c", "property": "relaxed structure and ground state", "method": {"name": "PBE+U (U = 4.38 eV on Mo)", "program": "dft", "in_general": "The crystal is relaxed with density functional theory in a plane-wave PAW code, using PBE+U, with spin. That is PBE, a GGA functional, with Dudarev's U of 2.4 eV on V, 2.8 eV on Cr, 3.9 eV on Mn, 3.5 eV on Fe, 3.32 eV on Co, 6.2 eV on Ni, 4.38 eV on Mo and 6.2 eV on W. DFT starts from a learned potential's guess (PET-MAD or PET-OMat) where that lies near the starting structure, and from the starting structure too where the guess goes far. A few collinear magnetic orders are tried wherever a moment survives, and the relaxation keeps the starting symmetry unless such an order, or an order of the orbitals, lowers it. All this is at 0 K, for perfectly ordered crystals, without zero-point energy, spin–orbit coupling or long-range dispersion forces. Each U acts on the metal's d orbitals, made orthogonal to its neighbours' orbitals. The values are those that Wang et al. use (2021, Sci. Rep. 11, 15496), but we refitted V's, Cr's and Fe's to measured enthalpies, since theirs act on other orbitals and are too strong on these. With a U the d electrons can settle in several states. So where a magnetic ion's electrons have a choice of orbitals, or a magnet has little or no gap, the DFT code searches for the lowest state within the cell. Where its orbitals have less symmetry than the crystal, the atoms are free to follow.", "caveats": ["The reference energies of O₂, F₂, Cl₂ and each metal with a U, and most values of U, were fitted to measured formation enthalpies, which may have included this crystal's."]}, "structure": {"cell": {"a": 7.005, "b": 9.663, "c": 10.738, "beta": 104.67}, "sites": [["Y", "4e", 0.2941, 0.0237, 0.7253], ["Mo", "4e", 0.1202, 0.0914, 0.1556], ["Mo", "4e", 0.4238, 0.7425, 0.9916], ["O", "2a", 0, 0, 0], ["O", "4e", 0.0376, 0.0258, 0.2855], ["O", "4e", 0.116, 0.2275, 0.6497], ["O", "4e", 0.2693, 0.6378, 0.3844], ["O", "4e", 0.2855, 0.6505, 0.0822], ["O", "4e", 0.3701, 0.0471, 0.1864], ["O", "4e", 0.3852, 0.1665, 0.8986], ["O", "4e", 0.4686, 0.1272, 0.5984]], "relaxed_in": "PBE+U (U = 4.38 eV on Mo)", "starting_structure": "a measured one from the Crystallography Open Database", "before_relaxation": {"space_group": "P2_1/c", "cell": {"a": 6.819, "b": 9.591, "c": 10.53, "beta": 105.59}, "sites": [["Y", "4e", 0.2874, 0.023, 0.7232], ["Mo", "4e", 0.1211, 0.0951, 0.1561], ["Mo", "4e", 0.4183, 0.7432, 0.9887], ["O", "2a", 0, 0, 0], ["O", "4e", 0.0547, 0.028, 0.2933], ["O", "4e", 0.1112, 0.2242, 0.6464], ["O", "4e", 0.2545, 0.6345, 0.3824], ["O", "4e", 0.2776, 0.6528, 0.0796], ["O", "4e", 0.3781, 0.0569, 0.1832], ["O", "4e", 0.3824, 0.1682, 0.8995], ["O", "4e", 0.4782, 0.127, 0.6028]]}}, "values": {"volume_Å3_per_atom": 16.74, "density_g_per_cm3": 3.79, "formation_energy_eV_per_atom": -2.517, "band_gap_eV": 3.37, "least_direct_gap_eV": 3.45, "magnetic_order": "none"}, "measured": ["Measured at an unlisted temperature: a = 6.819 Å, b = 9.591 Å, c = 10.530 Å and β = 105.59° (Laufer et al., New Journal of Chemistry, 2013; COD 7054112). The relaxed volume is 6.0% larger. In the measured cell, the relaxed fractional coordinates put every atom within 0.13 Å of its measured place."], "notes_on_the_results": {"notes": ["Relaxed Y₂Mo₄O₁₅: space group P2_1/c, 42 atoms in the primitive cell, 16.74 Å³ per atom, 3.79 g/cm³", "Neighbours: Y has 7 O at 2.27 to 2.40 Å. Mo1 and Mo2 have 4 O at 1.75 to 1.89 Å [MoO₄ tetrahedron, angles 105 to 116°]. O1 has 2 Mo at 1.89 Å (180° apart). O2, O3, O4, O5, O6, O7 and O8 have 1 Mo at 1.75 to 1.79 Å and 1 Y at 2.27 to 2.40 Å. The shortest Y–Mo distance is 3.63 Å and Mo–Mo 3.78 Å.", "Formation energy: −2.517 eV per atom, from hcp Y (space group P6_3/mmc), Mo's fitted energy and O₂'s fitted energy.", "Magnetism: no moments survive from a start with parallel spins.", "Occupations of the d shells' natural orbitals, out of 1 for each spin, with U = 4.38 eV on Mo: Mo1, 0.42, 0.41, 0.40, 0.39, 0.36 in both spins; Mo2, 0.41, 0.40 × 2, 0.39 × 2 in both spins.", "Band gap (PBE+U): 3.37 eV, indirect, from the zone-boundary point k = (0.5, 0, 0) to Γ. The least direct gap is 3.45 eV, at Γ. Here k is in the reciprocal axes of the conventional cell."]}, "run_times": {"this_calculation": ["The learned potential PET-MAD, first guess at the structure, which DFT may not use (42 atoms): 17 s on 4 vCPUs (AMD EPYC).", "PBE+U single point, 2 runs (42 atoms): 11 s (60 k-points) and 14 s (20 k-points, spin-polarised) on 16 vCPUs (AMD EPYC).", "PBE+U relaxation (42 atoms, 20 k-points, 7 steps): 22 s on 16 vCPUs (Intel Xeon).", "PBE+U single point with band energies, 2 runs (42 atoms, 60 k-points): 21 s (bands at 20 k-points) and 25 s (bands at 63 k-points) on 16 vCPUs (AMD EPYC).", "Together these used 26 vCPU-minutes."]}}